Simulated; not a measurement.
{"formula": "EuCo3O6", "space_group": "C2/m", "property": "Mössbauer parameters", "of": {"nucleus": "151Eu"}, "method": {"name": "r²SCAN", "program": "dft", "known_error": "In our tests its isomer shifts missed 26 measured ones by 1.3 mm/s on average, of a range of 14."}, "notes": ["The parameters are for atoms at rest. Velocities are for the γ ray of 21.54 keV. They are calculated without the U, on the structure and in the magnetic order that r²SCAN+U gave. The coupling is eQVzz, for the ground level's tabulated quadrupole moment Q of +903 mb (Stone, IAEA, INDC(NDS)-0833, 2021).", "The isomer shift is against EuF₃, from the density at the nucleus by a straight line that is fitted to the measured shifts of 26 sites. It spreads the shifts of Eu(II) about half as widely again as they are measured. For Eu(III) it has held only in oxides and a fluoride. Beside Cl and Br, r²SCAN left that ion partly divalent, and its shift 4 mm/s too low. We haven't compared this nucleus's calculated couplings with measured ones.", "Spin–orbit coupling is left out, which can move the gradients at and beside Eu. In our tests it moved some heavy elements' by next to nothing, and Bi's in Bi₂Se₃ by over half.", "The gradients are those of the magnetic state, whose order, uneven filling of the orbitals or slight distortion can give a site a gradient or an asymmetry that the structure's symmetry forbids.", "In a metal, Eu that is really trivalent or of intermediate valence can come out too nearly divalent, with a shift that is several mm/s too low.", "The remaining notes are on the crystal's structure and ground state.", "r²SCAN can make the volume of a compound of divalent Eu 5% too small. It also binds trivalent Eu too weakly, by about 0.6 eV for each Eu atom beyond its usual error, in our test against measurement.", "r²SCAN+U can choose the wrong magnetic order, or give one to a crystal that really has none."], "caution": "The crystal's structure or ground state is in some doubt; see the notes after the results.", "structure": {"cell": {"a": 4.886, "b": 8.444, "c": 5.65, "beta": 107.26}, "sites": [["Eu", "2a", 0, 0, 0], ["Co", "2d", 0, 0.5, 0.5], ["Co", "4h", 0, 0.1675, 0.5], ["O", "4i", 0.229, 0, 0.6849], ["O", "8j", 0.2324, 0.3345, 0.6864]], "relaxed_in": "r²SCAN+U (U = 2.3 eV on Co)", "starting_structure": "a guess, made by putting other elements into another crystal's structure, and relaxing or resizing it with learned potentials"}, "values": {"sites": {"Eu": {"isomer_shift_mm_per_s": -2.1, "quadrupole_coupling_mm_per_s": null}}}, "ground_state": {"method": "r²SCAN+U", "program": "dft", "energy_above_hull_meV_per_atom": 23, "magnetic_order": "ferromagnetic", "kind_of_order_is_decided_in_this_method": false}, "notes_on_the_results": {"notes": ["At Eu the calculation gives a quadrupole coupling eQVzz of −32.29 mm/s, from Vzz = −25.7 at 43° to its shortest bond (to O) and η = 0.06, with Vzz in 10²¹ V/m².", "No quadrupole coupling is given as a value, since the f shell isn't half full, and this calculation can't be relied on for which of its orbitals are filled.", "No hyperfine field is given, since in our tests at Eu and Gd its contact part was 3 to 8 times the whole measured field.", "The remaining notes are on the crystal's structure and ground state.", "Its Eu has a moment of about 6 μB, which marks it as trivalent, or nearly so. The real trivalent ion has no moment in its ground state, since its orbital moment, which is left out here, cancels its spin. r²SCAN+U also puts its one empty majority-spin 4f level at or just above the Fermi level, which closes any real gap or makes it far too narrow.", "The magnetic order is undecided, since the states that were compared may fill their orbitals differently.", "r²SCAN puts europium's filled 4f states too high, which often closes a gap, and then makes its magnetic order unreliable. In that functional the crystal's electrons nearly fill whole bands, so the real one may well be a semiconductor."]}, "run_times": {"this_property": ["r²SCAN single point (10 atoms, 100 k-points, spin-polarised): 34 s on 4 vCPUs (AMD EPYC).", "r²SCAN single point (10 atoms, 800 k-points, spin-polarised): 6.5 min on 16 vCPUs (Intel Xeon).", "r²SCAN single point with electric field gradients, 2 runs (10 atoms, spin-polarised): 5.3 min (1,690 k-points) and 8.8 min (3,757 k-points) on 32 vCPUs (Intel Xeon).", "Together these used 9.3 vCPU-hours."]}}